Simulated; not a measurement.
{"formula": "Ca5MgCu4", "space_group": "C2/m", "property": "Bader charges", "method": {"name": "r²SCAN, with Bader's analysis of the density", "program": "our DFT code", "known_error": "In our tests on over 100 crystals, our DFT code's and VASP's mean charges of an element differed by 0.01 e in the median, and by about 0.3 e at most, in perchlorates, where our DFT code's match a calculation with all the electrons."}, "notes": ["Sites are numbered by element in the order of the structure's list, and are given only where an element's atoms differ by 0.05 e or more.", "A Bader charge is not an oxidation state: in a salt it's usually smaller, and in an alloy it also counts how the atoms share the space.", "Our own script averages the atoms' charges, and gives any maximum of the density on a bond between two like atoms of a non-metal or metalloid to those atoms.", "Electrons between the atoms, as in an electride, count as an atom's unless the density has a maximum there."], "structure": {"cell": {"a": 18.341, "b": 4.139, "c": 7.619, "beta": 111.92}, "sites": [["Ca", "2a", 0, 0, 0], ["Ca", "4i", 0.3086, 0, 0.9067], ["Ca", "4i", 0.353, 0, 0.4682], ["Mg", "2c", 0, 0, 0.5], ["Cu", "4i", 0.1235, 0, 0.8056], ["Cu", "4i", 0.4571, 0, 0.2546]], "relaxed_in": "r²SCAN", "starting_structure": "a calculated one from the Alexandria database"}, "values": {"mean_charges_e": {"Ca": 1.05, "Mg": 1.29, "Cu": -1.64}, "charges_of_unlike_sites_e": {"Ca1": 1.32, "Ca2": 0.92, "Ca3": 1.05, "Cu1": -1.83, "Cu2": -1.45}, "mean_basin_volumes_Å3": {"Ca": 23.5, "Mg": 10.0, "Cu": 35.2}}, "ground_state": {"method": "r²SCAN", "program": "our DFT code", "energy_above_hull_meV_per_atom": 60, "magnetic_order": "none"}, "run_times": {"this_property": ["Our DFT code, r²SCAN single point with Bader charges (10 atoms, 405 k-points): 21 s on 16 vCPUs (AMD EPYC)."]}}